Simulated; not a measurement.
{"material": "amorphous SiO₂/largely crystalline HfO₂ with an oxide layer of 75% Na and 25% Mo", "family": "dipole layers between amorphous silica and largely crystalline hafnia", "design": {"dopant": "Na", "codopant": "Mo", "share": 25}, "added_cations_1e14_per_cm2": {"Mo": 1.81, "Na": 5.44}, "method": "Learned potentials made this structure. NEP89 quenched the two films, and PET-MAD relaxed them, and then, with every mass set to 25 u, melted the middle of the stack at 5000 K, held it at 3200 K for 4.5 ps, cooled it to 1400 K in 9 ps and then to 100 K, and relaxed it. r²SCAN at 500 eV (PAW, Γ point, dipole correction) then relaxed it for up to 12 steps, towards 0.12 eV/Å. Atoms tagged 0 stayed where the potentials put them, and those tagged 2 moved as one body. The undoped stacks' and crystalline oxides' values were calculated beforehand in the DFT code, with the same PAW files. A threshold shift is the vacuum step of a blank, which is the same stack with a layer of HfO₂, less this stack's.", "check_against_measurements": "This method missed its check: for six elements, differences between mean shifts were 0.32 V off, where 0.25 was allowed and predicting no change gives 0.44. That supports a large change's direction, and not its size. The other quantities are unchecked. No measured shift was compared for Mo. No measured shift was compared for Na.", "limits": "There is no silicon channel, gate metal or fixed charge, and the layer was put at the interface by hand. The potentials have no explicit long-range electrostatics. PET-MAD's energies favour large dipoles more than r²SCAN's do, so it probably exaggerates differences between layers. The slab's free faces can set its gap. The melt's height is fixed by an assumed volume for each oxide, which the added thickness mostly repeats.", "note": "This is one small glass. Its step scatters from glass to glass by 0.6 to 1.2 V, depending on the layer, so only the mean of many is a prediction. A state's shares are as the DFT code divides it among the atoms, and another division would give other shares.", "zero_of_the_shifts": "The blank only adds HfO₂ to HfO₂, which should shift nothing, yet its vacuum step lies 0.26 ± 0.05 V from that of the stack with no layer, for an unknown cause. So the zero of these shifts is unsure by about that much, and those from the blank were mostly more negative than the measured ones.", "threshold_shift_of_all_cells_V": {"mean": -1.388, "standard_error": 0.07, "cells": 127, "mean_from_the_stack_with_no_layer": -1.122}, "r2SCAN": {"vacuum_step_hafnia_less_silica_eV": 0.688, "slab_gap_eV": 2.31, "highest_filled_state_shares": {"O": 0.96, "Si": 0.0, "Hf": 0.04, "Na": 0.0, "Mo": 0.0}, "lowest_empty_state_shares": {"O": 0.41, "Si": 0.0, "Hf": 0.04, "Na": 0.0, "Mo": 0.55}, "threshold_shift_V": -2.513, "largest_force_left_eV_per_angstrom": 0.041, "dopants": {"Mo": {"effective_coordination_number": 3.91, "oxygen_bond_angstrom": 1.769, "share_of_its_oxygens_on_Si": 0.0, "share_of_its_oxygens_on_Hf": 0.75}, "Na": {"effective_coordination_number": 3.99, "oxygen_bond_angstrom": 2.361, "share_of_its_oxygens_on_Si": 0.6, "share_of_its_oxygens_on_Hf": 0.44}}, "Si_O_Si_bridges": 44, "oxygens_on_one_Si": 8, "O_O_bonds": 0}, "structure_from_the_learned_potentials": {"cell_angstrom": [10.5, 10.5, 29.0], "elements": "O Si O O O O O O Si Si O O O Si O O O Si O O Si O O O Si Si O Si Si Si Si O O O O O O Si Si O Si O Si O O O O O Si Si O O O Si O O O Si O O Si O Si O O Si Si O O O O O Hf O O O Hf O O O O O O O O O Hf O Hf O O O O O O O Hf O O O O O Hf O Hf O O O Hf O Hf Hf Hf O O O Hf O Hf Hf O O O Hf Hf O Hf O Hf O O Hf O O O Hf O Hf Hf Hf O Hf O O Na Na O Na O O Na Na Mo O O Mo O O O O Na", "tags": "11000011000111110101000110110001100010001001010111000100100101010110100021211122221122221212212211122111121222221212111121122122212211111212211111111111111111111", "positions_angstrom": [[1.843, 7.661, 11.1], [0.788, 1.185, 9.433], [7.84, 9.416, 5.806], [8.157, 5.403, 7.595], [1.144, 0.239, 6.053], [3.814, 4.537, 5.793], [7.377, 8.888, 10.47], [7.044, 0.867, 9.71], [5.002, 1.686, 6.328], [2.759, 5.348, 6.756], [5.724, 2.92, 5.582], [5.547, 0.583, 12.27], [4.96, 9.695, 10.195], [4.92, 9.654, 11.84], [7.756, 3.826, 12.001], [9.254, 4.92, 10.029], [7.448, 3.324, 9.104], [0.672, 8.543, 11.656], [1.737, 1.59, 8.175], [3.366, 9.598, 12.16], [8.158, 5.497, 5.968], [0.932, 2.723, 5.855], [3.029, 6.828, 6.174], [0.108, 7.976, 13.093], [9.407, 7.005, 13.529], [9.995, 9.21, 8.858], [10.046, 8.697, 10.415], [2.3, 0.246, 11.694], [6.322, 9.556, 6.372], [4.019, 7.942, 6.79], [8.679, 4.283, 8.646], [4.962, 5.719, 10.186], [9.677, 6.647, 15.088], [1.177, 5.092, 6.655], [6.14, 9.698, 7.99], [0.122, 8.522, 5.81], [0.921, 10.133, 12.3], [4.744, 5.787, 8.652], [5.435, 4.437, 6.037], [9.903, 0.354, 8.908], [8.429, 5.164, 11.443], [5.652, 0.36, 5.712], [0.051, 3.935, 6.433], [5.132, 3.0, 13.076], [9.838, 3.474, 7.827], [5.167, 2.497, 10.432], [8.956, 8.503, 7.846], [1.938, 0.166, 10.11], [9.363, 6.48, 16.705], [6.25, 2.228, 9.244], [4.578, 7.365, 8.227], [5.369, 8.294, 5.958], [9.338, 4.465, 5.479], [7.163, 7.848, 11.744], [8.583, 6.984, 5.568], [2.973, 9.179, 6.699], [0.41, 2.34, 10.419], [1.333, 9.26, 6.657], [5.412, 1.902, 7.874], [7.377, 6.367, 11.17], [9.041, 8.372, 6.224], [5.672, 8.291, 12.3], [1.845, 1.586, 6.555], [8.081, 7.888, 13.094], [5.596, 4.886, 7.599], [4.716, 1.986, 11.92], [6.448, 9.869, 9.552], [3.397, 1.702, 6.146], [7.78, 6.91, 16.834], [3.217, 5.222, 8.339], [0.969, 8.95, 8.213], [6.674, 5.241, 5.338], [6.438, 7.736, 23.235], [2.996, 7.229, 14.044], [10.394, 5.998, 23.609], [2.055, 0.841, 18.089], [6.346, 5.478, 16.825], [9.422, 2.82, 19.796], [2.336, 9.494, 23.656], [5.141, 9.485, 23.605], [2.655, 4.238, 21.832], [10.435, 4.249, 21.645], [6.875, 3.769, 17.728], [1.625, 3.88, 18.462], [2.337, 5.988, 23.65], [7.911, 0.739, 21.844], [6.437, 0.737, 23.232], [7.583, 9.49, 23.662], [10.349, 4.556, 19.379], [10.442, 0.74, 21.649], [9.196, 6.06, 20.028], [10.387, 2.501, 23.599], [2.661, 0.739, 21.841], [8.894, 9.662, 15.93], [5.192, 7.73, 21.647], [7.913, 7.743, 21.851], [8.337, 1.015, 15.696], [2.588, 8.905, 16.268], [6.361, 1.757, 15.397], [5.184, 4.235, 21.639], [2.331, 2.493, 23.651], [3.472, 2.412, 16.004], [2.972, 2.519, 18.121], [1.223, 6.14, 19.527], [6.986, 3.252, 13.786], [10.443, 7.755, 21.656], [8.431, 1.865, 13.879], [7.907, 4.245, 21.839], [3.775, 5.988, 22.122], [7.578, 2.49, 23.65], [9.025, 5.993, 22.135], [1.187, 4.242, 23.229], [2.797, 5.672, 18.431], [5.19, 0.732, 21.644], [1.404, 8.982, 19.331], [5.14, 5.981, 23.601], [5.182, 7.589, 19.542], [6.37, 8.694, 18.471], [10.445, 7.775, 19.608], [8.067, 2.341, 18.445], [5.136, 2.488, 23.598], [4.287, 4.332, 17.819], [9.263, 2.26, 16.772], [1.193, 7.743, 23.239], [1.188, 0.742, 23.233], [6.218, 5.936, 18.896], [3.776, 9.489, 22.127], [7.583, 5.986, 23.66], [9.021, 2.494, 22.125], [7.552, 0.516, 17.73], [10.393, 9.501, 23.62], [3.771, 2.489, 22.121], [6.941, 4.691, 15.063], [6.665, 2.466, 19.873], [4.094, 9.384, 19.94], [2.894, 9.569, 18.335], [3.936, 2.652, 19.846], [6.433, 4.238, 23.227], [8.161, 9.045, 17.806], [9.029, 9.494, 22.139], [2.662, 7.741, 21.844], [5.522, 4.031, 19.55], [3.986, 5.845, 20.059], [3.689, 7.517, 18.105], [3.744, 6.615, 11.881], [0.473, 9.054, 15.259], [4.618, 0.428, 17.452], [2.963, 8.659, 9.492], [9.742, 5.126, 17.467], [4.967, 6.716, 15.91], [9.174, 1.761, 11.698], [5.854, 0.37, 19.579], [3.266, 7.297, 15.726], [4.222, 10.463, 14.68], [9.994, 7.754, 17.534], [4.681, 1.128, 15.823], [3.099, 1.646, 11.976], [8.967, 9.177, 19.647], [9.463, 5.675, 12.598], [2.202, 6.046, 16.429], [1.369, 4.306, 9.893]]}, "structure_after_r2SCAN": {"cell_angstrom": [10.5, 10.5, 29.0], "elements": "O Si O O O O O O Si Si O O O Si O O O Si O O Si O O O Si Si O Si Si Si Si O O O O O O Si Si O Si O Si O O O O O Si Si O O O Si O O O Si O O Si O Si O O Si Si O O O O O Hf O O O Hf O O O O O O O O O Hf O Hf O O O O O O O Hf O O O O O Hf O Hf O O O Hf O Hf Hf Hf O O O Hf O Hf Hf O O O Hf Hf O Hf O Hf O O Hf O O O Hf O Hf Hf Hf O Hf O O Na Na O Na O O Na Na Mo O O Mo O O O O Na", "tags": "11000011000111110101000110110001100010001001010111000100100101010110100021211122221122221212212211122111121222221212111121122122212211111212211111111111111111111", "positions_angstrom": [[1.83, 7.633, 11.036], [0.77, 1.209, 9.428], [7.84, 9.416, 5.806], [8.157, 5.403, 7.595], [1.144, 0.239, 6.053], [3.814, 4.537, 5.793], [7.387, 8.949, 10.45], [7.029, 0.904, 9.71], [5.002, 1.686, 6.328], [2.759, 5.348, 6.756], [5.724, 2.92, 5.582], [5.51, 0.654, 12.228], [4.956, 9.731, 10.174], [4.91, 9.709, 11.82], [7.636, 3.889, 11.897], [9.245, 4.948, 10.012], [7.448, 3.324, 9.104], [0.674, 8.52, 11.625], [1.737, 1.59, 8.175], [3.353, 9.61, 12.099], [8.158, 5.497, 5.968], [0.932, 2.723, 5.855], [3.029, 6.828, 6.174], [0.1, 7.937, 13.035], [9.373, 7.01, 13.478], [9.995, 9.21, 8.858], [10.034, 8.677, 10.399], [2.27, 0.252, 11.679], [6.322, 9.556, 6.372], [4.019, 7.942, 6.79], [8.679, 4.283, 8.646], [4.977, 5.71, 10.18], [9.617, 6.666, 15.022], [1.177, 5.092, 6.655], [6.14, 9.698, 7.99], [0.122, 8.522, 5.81], [0.913, 10.102, 12.284], [4.744, 5.787, 8.652], [5.435, 4.437, 6.037], [9.903, 0.354, 8.908], [8.364, 5.208, 11.394], [5.652, 0.36, 5.712], [0.051, 3.935, 6.433], [5.033, 3.093, 13.008], [9.838, 3.474, 7.827], [5.111, 2.53, 10.389], [8.956, 8.503, 7.846], [1.902, 0.178, 10.099], [9.239, 6.557, 16.623], [6.228, 2.254, 9.244], [4.578, 7.365, 8.227], [5.369, 8.294, 5.958], [9.338, 4.465, 5.479], [7.156, 7.904, 11.709], [8.583, 6.984, 5.568], [2.973, 9.179, 6.699], [0.373, 2.368, 10.402], [1.333, 9.26, 6.657], [5.412, 1.902, 7.874], [7.365, 6.443, 11.088], [9.041, 8.372, 6.224], [5.676, 8.356, 12.276], [1.845, 1.586, 6.555], [8.074, 7.924, 13.044], [5.596, 4.886, 7.599], [4.652, 2.04, 11.883], [6.442, 9.909, 9.545], [3.397, 1.702, 6.146], [7.669, 7.029, 16.693], [3.217, 5.222, 8.339], [0.969, 8.95, 8.213], [6.674, 5.241, 5.338], [6.324, 7.891, 23.074], [2.91, 7.386, 13.914], [10.281, 6.152, 23.448], [1.971, 1.01, 17.886], [6.213, 5.614, 16.692], [9.3, 2.963, 19.637], [2.223, 9.649, 23.495], [5.028, 9.64, 23.444], [2.541, 4.393, 21.671], [10.322, 4.404, 21.485], [6.724, 3.881, 17.55], [1.519, 4.042, 18.309], [2.223, 6.143, 23.489], [7.797, 0.894, 21.684], [6.323, 0.892, 23.071], [7.469, 9.645, 23.501], [10.264, 4.687, 19.282], [10.328, 0.895, 21.488], [9.095, 6.209, 19.872], [10.273, 2.656, 23.439], [2.547, 0.894, 21.68], [8.822, 9.761, 15.78], [5.078, 7.885, 21.486], [7.8, 7.898, 21.69], [8.273, 1.115, 15.57], [2.488, 9.083, 16.117], [6.286, 1.892, 15.279], [5.07, 4.39, 21.478], [2.217, 2.648, 23.49], [3.383, 2.535, 15.811], [2.863, 2.699, 17.929], [1.124, 6.294, 19.382], [6.901, 3.352, 13.719], [10.33, 7.91, 21.495], [8.346, 1.972, 13.75], [7.794, 4.4, 21.678], [3.661, 6.142, 21.961], [7.464, 2.645, 23.49], [8.912, 6.148, 21.974], [1.073, 4.397, 23.068], [2.683, 5.842, 18.275], [5.076, 0.887, 21.483], [1.296, 9.136, 19.147], [5.026, 6.136, 23.44], [5.069, 7.748, 19.387], [6.27, 8.834, 18.313], [10.348, 7.918, 19.467], [7.961, 2.496, 18.273], [5.022, 2.643, 23.437], [4.172, 4.502, 17.63], [9.184, 2.39, 16.614], [1.079, 7.898, 23.078], [1.074, 0.897, 23.073], [6.1, 6.077, 18.727], [3.663, 9.644, 21.967], [7.469, 6.141, 23.499], [8.907, 2.649, 21.965], [7.468, 0.65, 17.558], [10.279, 9.656, 23.459], [3.658, 2.644, 21.96], [6.887, 4.841, 14.92], [6.57, 2.612, 19.716], [3.986, 9.534, 19.77], [2.784, 9.734, 18.171], [3.828, 2.807, 19.652], [6.319, 4.392, 23.066], [8.062, 9.166, 17.658], [8.916, 9.648, 21.979], [2.548, 7.896, 21.683], [5.413, 4.161, 19.396], [3.875, 6.003, 19.887], [3.598, 7.674, 17.921], [3.757, 6.626, 11.891], [0.372, 9.1, 15.195], [4.555, 0.576, 17.31], [2.972, 8.688, 9.488], [9.582, 5.195, 17.376], [4.882, 6.889, 15.749], [9.047, 1.84, 11.613], [5.759, 0.518, 19.43], [3.177, 7.468, 15.599], [4.169, 10.561, 14.55], [9.892, 7.843, 17.402], [4.598, 1.256, 15.681], [3.044, 1.667, 11.948], [8.868, 9.318, 19.479], [9.404, 5.676, 12.552], [2.091, 6.224, 16.275], [1.252, 4.454, 10.139]]}, "run_times": ["melt and quench of 2 cells with the learned potential PET-MAD, 64 runs (161 atoms): 1,928 to 7,036 s each on 4 vCPUs (AMD EPYC, Intel Xeon).", "r²SCAN relaxation, 127 runs (161 atoms): 103 to 718 s each on 16 vCPUs (AMD EPYC, Intel Xeon).", "HSE06 single point, 4 runs (161 atoms): 745 to 790 s each on 16 vCPUs (AMD EPYC, Intel Xeon)."]}